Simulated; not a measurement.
{"formula": "ScHfSb2", "space_group": "R-3m", "property": "Mössbauer parameters", "of": {"nucleus": "121Sb"}, "method": {"name": "r²SCAN", "program": "dft", "known_error": "In our tests its isomer shifts missed 16 measured ones by 0.5 mm/s on average, and its quadrupole couplings missed 83 measured ones of various elements, three of them Sb's, by 10% in the median."}, "notes": ["The parameters are for atoms at rest. Velocities are for the γ ray of 37.13 keV. The coupling is eQVzz, for the ground level's tabulated quadrupole moment Q of −543 mb (Stone, IAEA, INDC(NDS)-0833, 2021).", "The isomer shift is against InSb, from the density at the nucleus by a straight line that is fitted to the measured shifts of 16 sites. In our tests that line put InSb itself at +0.47 mm/s, and not at zero. How well it ranks similar crystals hasn't been tested.", "Spin–orbit coupling is left out, which can move the gradients at and beside Hf and Sb. In our tests it moved some heavy elements' by next to nothing, and Bi's in Bi₂Se₃ by over half."], "structure": {"cell": {"a": 4.111, "c": 20.312}, "sites": [["Sc", "3a", 0, 0, 0], ["Hf", "3b", 0, 0, 0.5], ["Sb", "6c", 0, 0, 0.2494]], "relaxed_in": "r²SCAN", "starting_structure": "a calculated one from the Alexandria database"}, "values": {"sites": {"Sb": {"isomer_shift_mm_per_s": 1.66, "quadrupole_coupling_mm_per_s": 0.22, "Vzz_1e21_V_per_m2": -0.5, "asymmetry": 0, "Vzz_axis": "along c"}}}, "ground_state": {"method": "r²SCAN", "program": "dft", "energy_above_hull_meV_per_atom": 68, "magnetic_order": "none"}, "notes_on_the_results": {"notes": ["By Löwdin's projections, Sb's valence shell holds 1.55 s and 3.95 p electrons, of which the p orbital along the axis of Vzz holds 1.32 electrons, and the two across it 1.31 each on average. These counts move charge from anions to cations, so they compare only between sites with like neighbours, and to about 0.03 electron. In our tests an imbalance of under 0.2 electron followed the gradient poorly. In a few test crystals an s electron was worth about −19 mm/s of shift, and a p electron +1."]}, "run_times": {"this_property": ["r²SCAN single point with electric field gradients (4 atoms, 10,976 k-points): 24 s on 16 vCPUs (AMD EPYC).", "r²SCAN single point with electric field gradients (4 atoms, 4,000 k-points): 41 s on 4 vCPUs (AMD EPYC).", "r²SCAN single point (4 atoms, 2,048 k-points): 36 s on 4 vCPUs (AMD EPYC).", "Together these used 12 vCPU-minutes."]}}